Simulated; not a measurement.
{"formula": "C13H12MnN8", "space_group": "P-1", "property": "band gap", "method": {"name": "HSE06, without phonons or spin–orbit coupling", "program": "dft", "known_error": "We have no test on such magnets, and in our tests on 44 magnetic insulators of 3d metals HSE06 missed the measured gap by 0.7 eV on average."}, "notes": ["Whether the gap is direct is judged in the zone of the magnetic cell, which is twice as large as the crystal's primitive cell and folds its bands.", "The remaining notes are on the crystal's structure and ground state.", "r²SCAN makes azides too stable beside N₂. So an azide can seem stable though the real one would release energy by giving off N₂.", "r²SCAN+rVV10 can choose the wrong magnetic order, or give one to a crystal that really has none."], "caution": "The crystal's structure or ground state is in some doubt; see the notes after the results.", "values": {"band_gap_eV": 1.94, "gap_type": "direct", "least_direct_gap_eV": 1.94}, "structure": {"cell": {"a": 7.169, "b": 9.888, "c": 10.037, "alpha": 99.16, "beta": 89.65, "gamma": 104.86}, "sites": [["Mn", "2i", 0.2184, 0.1215, 0.4778], ["C", "2i", -0.0653, 0.6551, 0.8633], ["C", "2i", 0.045, 0.2454, 0.2247], ["C", "2i", 0.0705, 0.8921, 0.8145], ["C", "2i", 0.0325, 0.6953, 0.9879], ["C", "2i", 0.1758, 0.4064, 0.4157], ["C", "2i", 0.175, 0.9309, 0.9373], ["C", "2i", 0.153, 0.8313, 0.0242], ["C", "2i", 0.2683, 0.4452, 0.5494], ["C", "2i", 0.3071, 0.0766, 0.9748], ["C", "2i", 0.2979, 0.5832, 0.6184], ["C", "2i", 0.3965, 0.374, 0.7274], ["C", "2i", 0.3758, 0.615, 0.7493], ["C", "2i", 0.4251, 0.5084, 0.8044], ["N", "2i", 0.0525, 0.8984, 0.4145], ["N", "2i", 0.1117, 0.8004, 0.3633], ["N", "2i", 0.136, 0.2774, 0.354], ["N", "2i", 0.1671, 0.705, 0.3138], ["N", "2i", 0.3187, 0.3421, 0.6026], ["N", "2i", 0.3791, 0.063, 0.6303], ["N", "2i", 0.4271, 0.0862, 0.33], ["N", "2i", 0.4755, 0.9881, 0.6481], ["H", "2i", 0.1581, 0.451, 0.1647], ["H", "2i", 0.0813, 0.9684, 0.7465], ["H", "2i", 0.0144, 0.6213, 0.0589], ["H", "2i", 0.1385, 0.4911, 0.3728], ["H", "2i", 0.2395, 0.1568, 0.9495], ["H", "2i", 0.2276, 0.8614, 0.1223], ["H", "2i", 0.2601, 0.663, 0.5693], ["H", "2i", 0.3454, 0.0993, 0.0825], ["H", "2i", 0.4404, 0.0856, 0.9193], ["H", "2i", 0.5118, 0.4706, 0.0943], ["H", "2i", 0.4369, 0.2885, 0.7655], ["H", "2i", 0.3983, 0.7211, 0.8056]], "relaxed_in": "r²SCAN+rVV10", "starting_structure": "a measured one from the Crystallography Open Database"}, "ground_state": {"method": "r²SCAN+rVV10", "program": "dft", "energy_above_hull_meV_per_atom": 265, "band_gap_eV": 0.82, "magnetic_order": "antiferromagnetic"}, "notes_on_the_results": {"notes": ["The remaining notes are on the crystal's structure and ground state.", "The crystal's relaxation moved far from the starting structure.", "Its volume ends 8% smaller than in the measured structure from which it began. The calculation leaves out thermal and zero-point expansion."]}, "run_times": {"this_property": ["HSE06 single point with band energies (136 atoms, 8 k-points, bands at 2 k-points, spin-polarised): 3.4 min on 32 vCPUs (AMD EPYC)."]}}